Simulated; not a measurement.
{"formula": "LaNb3O9", "space_group": "P2_1/m", "property": "Raman spectrum", "method": {"name": "harmonic modes at Γ, from force constants, Born charges and Raman tensors by perturbation theory in r²SCAN, with Placzek's formula for a powder's areas at 532 nm and 300 K, off resonance", "program": "The DFT code, with our own scripts for the modes, their symmetries and their areas", "known_error": "In our tests on 40 insulators, half of 110 measured Raman lines were met within 1.4%, and nine in ten within 7%; none of those crystals had an imaginary mode at Γ."}, "notes": ["Strongest means of largest area. Widths aren't calculated, and a narrow line may stand taller.", "Only a few kinds of bond are examined in naming a mode's motion, so it may also stretch others.", "The remaining notes are on the crystal's structure and ground state.", "In a wide-gap oxide of Ti, V, Nb, Ta, Mo or W, the gap in r²SCAN is typically 0 to 15% below the measured edge of absorption, by our tests."], "caution": "Some of these results are doubtful; see the notes after them.", "structure": {"cell": {"a": 5.479, "b": 7.592, "c": 8.216, "beta": 91.99}, "sites": [["La", "2e", 0.033, 0.25, 0.4358], ["Nb", "2a", 0, 0, 0], ["Nb", "4f", 0.4774, 0.0079, 0.7014], ["O", "2e", 0.08, 0.25, 0.9868], ["O", "2e", 0.3599, 0.25, 0.6636], ["O", "2e", 0.4487, 0.25, 0.3105], ["O", "4f", 0.157, 0.5511, 0.7879], ["O", "4f", 0.2692, 0.5357, 0.4658], ["O", "4f", 0.3156, 0.5468, 0.1219]], "relaxed_in": "r²SCAN", "starting_structure": "a calculated one from the Alexandria database"}, "values": {"lines_allowed_by_symmetry": 36, "strongest_line_cm-1": null, "strongest_line_percent_of_area": null, "strongest_line_efficiency_1e-9_per_cm_per_sr": null, "total_efficiency_1e-9_per_cm_per_sr": null, "lines": [{"frequency_cm-1": 52, "symmetry": "Bg", "area_percent_of_strongest": null, "kinetic_energy_and_motion": "Nb 99%"}, {"frequency_cm-1": 83, "symmetry": "Ag", "area_percent_of_strongest": null, "kinetic_energy_and_motion": "La 91%"}, {"frequency_cm-1": 127, "symmetry": "Ag", "area_percent_of_strongest": null, "kinetic_energy_and_motion": "La 90%"}, {"frequency_cm-1": 151, "symmetry": "Bg", "area_percent_of_strongest": null, "kinetic_energy_and_motion": "La 50%, Nb 28%, O 22%"}, {"frequency_cm-1": 154, "symmetry": "Ag", "area_percent_of_strongest": null, "kinetic_energy_and_motion": "O 64%, Nb 28%"}, {"frequency_cm-1": 177, "symmetry": "Ag", "area_percent_of_strongest": null, "kinetic_energy_and_motion": "O 80%, Nb 19%"}, {"frequency_cm-1": 189, "symmetry": "Bg", "area_percent_of_strongest": null, "kinetic_energy_and_motion": "Nb 52%, La 33%"}, {"frequency_cm-1": 206, "symmetry": "Ag", "area_percent_of_strongest": null, "kinetic_energy_and_motion": "O 68%, Nb 29%"}, {"frequency_cm-1": 213, "symmetry": "Bg", "area_percent_of_strongest": null, "kinetic_energy_and_motion": "O 64%, Nb 24%"}, {"frequency_cm-1": 214, "symmetry": "Ag", "area_percent_of_strongest": null, "kinetic_energy_and_motion": "O 65%, Nb 33%"}, {"frequency_cm-1": 263, "symmetry": "Bg", "area_percent_of_strongest": null, "kinetic_energy_and_motion": "O 84%, Nb 16%"}, {"frequency_cm-1": 267, "symmetry": "Ag", "area_percent_of_strongest": null, "kinetic_energy_and_motion": "O 73%, Nb 24%"}, {"frequency_cm-1": 275, "symmetry": "Bg", "area_percent_of_strongest": null, "kinetic_energy_and_motion": "O 66%, Nb 31%"}, {"frequency_cm-1": 275, "symmetry": "Ag", "area_percent_of_strongest": null, "kinetic_energy_and_motion": "O 76%, Nb 23%"}, {"frequency_cm-1": 296, "symmetry": "Ag", "area_percent_of_strongest": null, "kinetic_energy_and_motion": "O 98%"}, {"frequency_cm-1": 334, "symmetry": "Ag", "area_percent_of_strongest": null, "kinetic_energy_and_motion": "O 88%"}, {"frequency_cm-1": 341, "symmetry": "Bg", "area_percent_of_strongest": null, "kinetic_energy_and_motion": "O 87%"}, {"frequency_cm-1": 351, "symmetry": "Ag", "area_percent_of_strongest": null, "kinetic_energy_and_motion": "O 81%, Nb 19%"}, {"frequency_cm-1": 358, "symmetry": "Bg", "area_percent_of_strongest": null, "kinetic_energy_and_motion": "O 84%, Nb 16%"}, {"frequency_cm-1": 379, "symmetry": "Ag", "area_percent_of_strongest": null, "kinetic_energy_and_motion": "O 62%, Nb 38%"}, {"frequency_cm-1": 383, "symmetry": "Ag", "area_percent_of_strongest": null, "kinetic_energy_and_motion": "O 84%, Nb 16%"}, {"frequency_cm-1": 397, "symmetry": "Ag", "area_percent_of_strongest": null, "kinetic_energy_and_motion": "O 89%"}, {"frequency_cm-1": 398, "symmetry": "Bg", "area_percent_of_strongest": null, "kinetic_energy_and_motion": "O 94%"}, {"frequency_cm-1": 423, "symmetry": "Bg", "area_percent_of_strongest": null, "kinetic_energy_and_motion": "O 98%"}, {"frequency_cm-1": 436, "symmetry": "Ag", "area_percent_of_strongest": null, "kinetic_energy_and_motion": "O 91%"}, {"frequency_cm-1": 452, "symmetry": "Ag", "area_percent_of_strongest": null, "kinetic_energy_and_motion": "O 98%"}, {"frequency_cm-1": 466, "symmetry": "Ag", "area_percent_of_strongest": null, "kinetic_energy_and_motion": "O 92%"}, {"frequency_cm-1": 489, "symmetry": "Bg", "area_percent_of_strongest": null, "kinetic_energy_and_motion": "O 100%; stretches Nb–O"}, {"frequency_cm-1": 535, "symmetry": "Bg", "area_percent_of_strongest": null, "kinetic_energy_and_motion": "O 99%; stretches Nb–O"}, {"frequency_cm-1": 558, "symmetry": "Bg", "area_percent_of_strongest": null, "kinetic_energy_and_motion": "O 98%; stretches Nb–O"}, {"frequency_cm-1": 599, "symmetry": "Ag", "area_percent_of_strongest": null, "kinetic_energy_and_motion": "O 96%; stretches Nb–O"}, {"frequency_cm-1": 631, "symmetry": "Bg", "area_percent_of_strongest": null, "kinetic_energy_and_motion": "O 92%; stretches Nb–O"}, {"frequency_cm-1": 634, "symmetry": "Ag", "area_percent_of_strongest": null, "kinetic_energy_and_motion": "O 95%; stretches Nb–O"}, {"frequency_cm-1": 836, "symmetry": "Bg", "area_percent_of_strongest": null, "kinetic_energy_and_motion": "O 100%; stretches Nb–O"}, {"frequency_cm-1": 910, "symmetry": "Ag", "area_percent_of_strongest": null, "kinetic_energy_and_motion": "O 94%; stretches Nb–O"}, {"frequency_cm-1": 927, "symmetry": "Bg", "area_percent_of_strongest": null, "kinetic_energy_and_motion": "O 98%; stretches Nb–O"}], "optical_modes_by_where_symmetry_allows_them": {"Raman": "20Ag + 16Bg", "infrared": "18Au + 21Bu"}, "mean_electronic_permittivity": 5.53}, "ground_state": {"method": "r²SCAN", "program": "dft", "energy_above_hull_meV_per_atom": 0, "magnetic_order": "none"}, "notes_on_the_results": {"notes": ["By the unsettled areas, the line of largest area, at 52 cm⁻¹ and of symmetry Bg, has an efficiency of 1385 × 10⁻⁹ per cm and steradian, and 40% of the area of all the lines. Together, they have 3476 × 10⁻⁹ per cm and steradian.", "No strongest line or area counts as a value, since the structure is unstable as calculated.", "In the vibration at 52 cm⁻¹, with the largest move of an atom taken as 0.1 Å, the first-order changes of length include −0.10 to +0.10 Å for Nb–O (1.83 to 2.01 Å long, and changing most at 2.00).", "For the three strongest lines by the unsettled areas, the sites with at least 15% of the kinetic energy are: Nb2 (99%) in the Bg line at 52 cm⁻¹; O4 (68%) and O6 (21%) in the Ag line at 599 cm⁻¹; O3 (36%) and Nb2 (24%) in the Ag line at 267 cm⁻¹. An element's sites are numbered in the structure's order.", "An imaginary frequency means that in r²SCAN the crystal would distort along that vibration. Moving the atoms along the vibration at 222i cm⁻¹ would lower the space group to P2_1.", "An imaginary mode, Au at 222i cm⁻¹, isn't Raman-active, and so isn't among the lines.", "Its harmonic spectrum, by frozen waves, has a mode of 222i cm⁻¹ at Γ, so the crystal may distort at 0 K, and all of this is for the undistorted structure."]}, "run_times": {"this_property": ["r²SCAN DFPT Γ-point phonons, permittivity and Born charges with their ground state (26 atoms, 24 k-points, further k-points of its own for the field's response): 93 s on 16 vCPUs (AMD EPYC).", "r²SCAN DFPT Raman tensors and χ⁽²⁾ with their ground state (26 atoms, 12 k-points, 80-point k-mesh for the density and further k-points of its own for the field's response): 4.4 min on 16 vCPUs (Intel Xeon).", "Together these used 95 vCPU-minutes."]}}